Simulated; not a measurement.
{"material": "amorphous Ge₄₀Zn₃₇B₂₃ oxide", "family": "silicate glasses and oxynitrides", "design": {"base": "B", "second": "Ge", "second_percent": 40, "third": "Zn", "third_percent": 37, "fourth": null, "fourth_percent": 0, "nitrogen": 0}, "nominal_atomic_percent": {"B": 9.15, "Ge": 15.9, "O": 60.24, "Zn": 14.71}, "method": "One cell of this glass, which learned potentials quenched from the melt and DFT then relaxed. One cell's values scatter about the glass's. Springs kept the hot anions from pairing. So fast a quench leaves more disorder than a real glass has, and the composition may really crystallise or unmix. VASP then calculated the cells in r²SCAN+rVV10 at one k-point, without spin. A cell counts as relaxed if no force is over 0.15 eV/Å. A learned potential proposes how the ions follow a strain or a field, and directions in which it slides are pinned. That can leave one cell's modulus a fifth too high. The moduli are Voigt's averages, an upper bound. Neighbours are counted within 1.32 times the cation's usual distance to its three nearest anions, and their means are over the cations. The mean bond length averages each kind of bond's median. The formation energy is from the elements' crystals and molecules, whose runs had their own cutoff and k-meshes, with no correction. The electrons' responses are plain r²SCAN's. The spectrum is of independent electrons on a finer mesh, with the empty bands raised by HSE06's shift. Tauc's line is fitted where α is 30,000 to 200,000 per cm, and no gap is given where it ends well below the cells' lowest transitions. The index is at 633 nm, from ε∞ in a finite field, with that spectrum's dispersion.", "check_against_measurements": {"summary": "Against measurements on dense films and bulk glasses of oxides and oxynitrides, this method's mean error, and its root-mean-square error in a change, were: density 1% low and 5% (45 cases); Young's modulus 18% low and 21% (29 cases); index 1% high and 3% (34 cases); dielectric constant κ 3% low and 37% (76 cases); Tauc gap 13% low and 23% (31 cases, and 1 with no value). Over amorphous materials of all sorts, they were 1% high and 2% for 50 bond lengths, and 1% high and 13% for 53 coordination numbers. No formation energy or thermal conductivity was compared.", "properties": {"density": {"bar": "met", "least_change_taken_as_resolved": "12%"}, "Young's modulus": {"bar": "missed, with an error in a change of 21% (23% among films), against a bar of 11% and 64% for predicting no change", "least_change_taken_as_resolved": "26%"}, "refractive index": {"bar": "missed, with an error in a change of 4.1% among films, against a bar of 3.5% and 19% for predicting no change", "least_change_taken_as_resolved": "7%"}, "dielectric constant κ": {"bar": "missed, with an error in a change of 37% (45% among films), against a bar of 15% and 90% for predicting no change", "least_change_taken_as_resolved": "57%"}, "Tauc gap": {"bar": "missed, with an error in a change of 23%, against a bar of 9% and 39% for predicting no change", "least_change_taken_as_resolved": "26%"}, "mean bond length": {"bar": "missed, with an error in a change of 2.7% among films, against a bar of 2% and 22% for predicting no change", "least_change_taken_as_resolved": "4%"}, "mean coordination number": {"bar": "missed, with an error in a change of 13% (15% among films), against a bar of 10% and 69% for predicting no change", "least_change_taken_as_resolved": "17%"}}}, "atoms_in_the_cell": {"B": 10, "Ge": 16, "O": 62, "Zn": 15}, "density_g_per_cm3": 4.172, "youngs_modulus_gpa": 63.377, "mean_coordination": 3.927, "mean_bond_length_angstrom": 1.77, "formation_energy_ev_per_atom": -1.854, "bulk_modulus_gpa": 55.439, "shear_modulus_gpa": 24.199, "failures": [], "structure_from_the_learned_potential": {"cubic_cell_side_angstrom": 10.932, "positions_angstrom": {"B": [[6.783, 8.409, 8.551], [3.822, 7.085, 2.198], [8.132, 10.491, 0.875], [5.52, 9.512, 4.832], [7.298, 1.703, 3.039], [9.025, 1.357, 10.404], [7.505, 8.031, 10.395], [5.647, 2.052, 8.707], [6.562, 10.84, 7.775], [5.888, 6.335, 7.801]], "Ge": [[4.243, 7.229, 6.02], [0.549, 1.765, 9.555], [0.298, 3.182, 3.643], [9.698, 8.097, 8.377], [5.612, 10.334, 2.048], [0.103, 6.117, 2.342], [8.171, 8.073, 4.968], [7.468, 4.251, 8.685], [4.08, 3.276, 10.664], [5.102, 5.112, 3.805], [1.666, 9.645, 8.945], [9.362, 8.875, 2.647], [1.775, 10.643, 5.999], [10.538, 4.702, 8.349], [1.237, 4.331, 0.365], [6.708, 1.092, 5.549]], "O": [[8.052, 7.402, 0.473], [4.49, 3.456, 3.873], [7.625, 0.345, 6.916], [2.611, 8.742, 10.102], [1.342, 10.334, 1.232], [10.012, 0.827, 9.588], [6.931, 7.223, 7.822], [3.794, 5.963, 3.001], [5.61, 0.771, 8.23], [8.369, 6.408, 5.294], [0.093, 1.501, 3.562], [6.108, 1.095, 2.493], [9.323, 8.64, 6.783], [6.091, 5.002, 7.911], [6.589, 5.311, 2.914], [9.008, 2.617, 10.77], [4.844, 7.317, 1.309], [6.198, 8.117, 9.929], [1.128, 6.155, 0.891], [0.576, 2.956, 8.216], [9.291, 10.277, 1.59], [2.87, 4.536, 10.616], [6.863, 2.613, 8.938], [0.837, 4.155, 2.224], [7.978, 7.885, 3.083], [4.426, 10.303, 0.798], [1.511, 3.482, 4.938], [5.378, 0.034, 5.138], [2.764, 7.936, 2.338], [7.842, 1.198, 4.2], [4.4, 8.848, 5.472], [1.61, 9.867, 4.444], [0.542, 6.353, 4.04], [4.598, 6.839, 7.695], [8.211, 8.639, 9.311], [0.05, 8.996, 9.15], [10.853, 4.71, 10.103], [0.363, 5.301, 6.891], [2.192, 9.503, 7.281], [9.48, 9.313, 4.396], [1.063, 2.521, 0.098], [3.551, 2.042, 0.89], [7.037, 9.737, 1.21], [7.719, 2.802, 2.428], [5.492, 3.703, 0.678], [5.385, 9.294, 3.383], [6.318, 9.557, 8.002], [4.439, 2.612, 9.077], [2.68, 1.223, 6.053], [8.03, 0.455, 10.815], [10.769, 7.997, 2.092], [2.575, 6.927, 5.638], [5.941, 2.553, 5.999], [0.215, 0.47, 6.469], [9.756, 6.438, 8.837], [8.971, 4.065, 7.801], [6.803, 9.028, 5.366], [5.258, 5.952, 5.318], [7.654, 4.943, 10.263], [9.45, 5.526, 1.875], [9.811, 3.981, 4.319], [1.8, 0.454, 9.408]], "Zn": [[4.833, 2.623, 2.21], [7.394, 3.35, 0.521], [6.706, 6.967, 1.865], [9.266, 5.822, 10.85], [9.523, 10.472, 6.17], [4.171, 2.167, 5.412], [8.342, 4.544, 3.21], [4.446, 8.564, 10.765], [0.975, 0.046, 2.891], [1.923, 7.97, 4.102], [1.029, 2.332, 6.438], [1.745, 5.288, 5.409], [1.523, 8.443, 0.896], [2.728, 0.393, 0.483], [9.992, 5.564, 5.492]]}}, "structure_relaxed_by_dft": {"cubic_cell_side_angstrom": 10.888, "positions_angstrom": {"B": [[6.753, 8.358, 8.513], [3.792, 7.054, 2.198], [8.076, 10.463, 0.853], [5.497, 9.52, 4.838], [7.32, 1.682, 3.015], [8.978, 1.36, 10.337], [7.478, 7.981, 10.358], [5.608, 2.034, 8.665], [6.544, 10.79, 7.726], [5.84, 6.295, 7.764]], "Ge": [[4.196, 7.265, 6.04], [0.549, 1.738, 9.506], [0.294, 3.15, 3.625], [9.649, 8.049, 8.318], [5.572, 10.291, 2.039], [0.076, 6.102, 2.338], [8.146, 8.047, 4.997], [7.43, 4.22, 8.623], [4.072, 3.269, 10.641], [5.064, 5.11, 3.835], [1.661, 9.584, 8.892], [9.29, 8.859, 2.633], [1.805, 10.589, 5.965], [10.505, 4.663, 8.31], [1.231, 4.307, 0.371], [6.759, 1.126, 5.533]], "O": [[8.042, 7.377, 0.488], [4.459, 3.449, 3.918], [7.64, 0.337, 6.898], [2.604, 8.653, 10.029], [1.303, 10.271, 1.161], [9.96, 0.805, 9.519], [6.894, 7.178, 7.767], [3.75, 5.922, 2.994], [5.568, 0.778, 8.125], [8.326, 6.355, 5.251], [0.105, 1.465, 3.554], [6.114, 1.089, 2.476], [9.245, 8.598, 6.724], [6.036, 4.958, 7.856], [6.545, 5.282, 2.926], [8.993, 2.62, 10.71], [4.827, 7.29, 1.32], [6.171, 8.052, 9.891], [1.108, 6.144, 0.882], [0.58, 2.942, 8.175], [9.232, 10.272, 1.585], [2.854, 4.52, 10.559], [6.83, 2.585, 8.918], [0.829, 4.139, 2.214], [7.917, 7.87, 3.1], [4.39, 10.264, 0.779], [1.522, 3.461, 4.905], [5.387, 0.104, 5.119], [2.735, 7.909, 2.33], [7.878, 1.152, 4.167], [4.371, 8.897, 5.518], [1.617, 9.838, 4.399], [0.523, 6.326, 4.038], [4.551, 6.825, 7.704], [8.176, 8.59, 9.263], [0.036, 8.949, 9.105], [10.802, 4.678, 10.069], [0.397, 5.284, 6.869], [2.183, 9.41, 7.229], [9.45, 9.297, 4.378], [1.072, 2.486, 0.099], [3.538, 2.052, 0.936], [6.993, 9.687, 1.191], [7.727, 2.797, 2.423], [5.485, 3.711, 0.694], [5.323, 9.275, 3.394], [6.292, 9.517, 7.984], [4.402, 2.583, 9.056], [2.71, 1.212, 6.044], [7.968, 0.47, 10.746], [10.696, 7.969, 2.083], [2.544, 6.925, 5.631], [6.019, 2.608, 5.967], [0.243, 0.455, 6.461], [9.708, 6.391, 8.776], [8.936, 4.028, 7.734], [6.779, 9.031, 5.362], [5.245, 6.025, 5.307], [7.608, 4.944, 10.192], [9.383, 5.484, 1.882], [9.771, 3.939, 4.334], [1.809, 0.441, 9.339]], "Zn": [[4.843, 2.638, 2.247], [7.382, 3.354, 0.524], [6.679, 6.929, 1.872], [9.232, 5.786, 10.807], [9.506, 10.45, 6.089], [4.233, 2.114, 5.429], [8.29, 4.547, 3.267], [4.425, 8.515, 10.705], [0.954, 0.011, 2.833], [1.872, 7.941, 4.081], [1.042, 2.317, 6.401], [1.759, 5.267, 5.368], [1.502, 8.363, 0.859], [2.701, 0.418, 0.483], [9.946, 5.521, 5.512]]}}, "run_times": ["melt and quench on the learned potential PET-MAD-S 1.6 (with VASP's single points, to correct its pressure), 5 runs (96 to 103 atoms): 4,909 to 8,941 s each on 4 vCPUs (AMD EPYC, Intel Xeon).", "r²SCAN+rVV10 relaxation in VASP, 6 runs (96 to 103 atoms): 582 to 2,426 s each on 16 vCPUs (AMD EPYC, Intel Xeon).", "r²SCAN response to a field in VASP, 4 runs (96 to 103 atoms): 2,448 to 2,994 s each on 16 vCPUs (AMD EPYC).", "r²SCAN+rVV10 force constants in VASP, 4 runs (96 to 103 atoms): 1,263 to 1,841 s each on 16 vCPUs (AMD EPYC).", "r²SCAN+rVV10 elastic constants in VASP, with no result: 3,491 s on 16 vCPUs (AMD EPYC).", "HSE06 levels in VASP, 4 runs (96 to 103 atoms): 240 to 437 s each on 16 vCPUs (AMD EPYC, Intel Xeon).", "r²SCAN optical spectrum in VASP, 4 runs (96 to 103 atoms): 709 to 1,954 s each on 16 vCPUs (AMD EPYC, Intel Xeon).", "melt and quench on the learned potential PET-MAD-S 1.6 (with VASP's single points, to correct its pressure) (98 atoms): 2,806 s on 16 vCPUs (AMD EPYC).", "r²SCAN+rVV10 elastic constants in VASP, 5 runs (96 to 103 atoms): 1,780 to 2,865 s each on 16 vCPUs (AMD EPYC, Intel Xeon)."]}